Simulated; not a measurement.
{"formula": "CsNaH2", "space_group": "P4/nmm", "property": "relaxed structure and formation energy", "method": {"name": "r²SCAN", "program": "dft", "known_error": "On compounds other than oxides and halides in our tests, it missed measured formation enthalpies by 0.06 eV per atom and volumes by 1.6% on average. Its competing phases and elements may have used any of our builds. Put on one zero, their energies agreed within 0.13 meV per atom in nine of ten, but about one magnetic run in fifty ended in another state."}, "notes": ["A learned potential took the relaxation's first steps, and DFT finished it. No distortion of lower symmetry was looked for, except any that an order of spins or orbitals brings, so the crystal may be unstable against one.", "The hull is built from a list of measured and predicted phases of these elements, in the same method. Most of those were relaxed by a learned potential and then loosely by DFT, which in a few left the potential's cell as it was.", "The formation energy leaves out zero-point energy, which matters with so much hydrogen.", "A label such as H1 counts that element's sites, in the structure's order.", "The formation energy is relative to bcc Cs, bcc Na and H₂ molecules.", "Our list of phases has no other structure of this formula, so none was compared.", "The gap in r²SCAN is typically 20 to 30% too narrow, by our tests."], "values": {"formation_energy_eV_per_atom": -0.273, "energy_above_hull_meV_per_atom": 2, "cohesive_energy_eV_per_atom": 1.88, "band_gap_eV": 3.21, "gap_is_direct": false, "least_direct_gap_eV": 3.49, "density_g_per_cm3": 2.91, "volume_Å3_per_atom": 22.55, "magnetic_order": "none", "dimensions_of_bonding": 3, "is_polar": false, "nearest_neighbours_Å": {"Na–H": 2.25, "Cs–H": 3.11}, "neighbours": {"Cs": "9 H (1 at 3.11, 4 at 3.19 and 4 at 3.62 Å) and 1 Na at 3.55 Å", "Na": "5 H (1 at 2.25 and 4 at 2.36 Å) [NaH₅ square pyramid]", "H1": "4 Na at 2.36 Å and 4 Cs at 3.62 Å", "H2": "1 Na at 2.25 Å and 5 Cs (1 at 3.11 and 4 at 3.19 Å)"}, "shortest_distances_of_other_pairs_Å": {"Na–Na": 3.49}, "lowest_mixture_of_other_formulas": [{"formula": "CsH", "space_group": "Fm-3m", "share_of_atoms": 0.5, "formation_energy_eV_per_atom": -0.26, "structure_is_from": "the Materials Project"}, {"formula": "NaH", "space_group": "Fm-3m", "share_of_atoms": 0.5, "formation_energy_eV_per_atom": -0.288, "structure_is_from": "the Materials Project"}], "energy_above_that_mixture_meV_per_atom": 2}, "structure": {"origin_choice": 2, "cell": {"a": 4.501, "c": 8.905}, "sites": [["Cs", "2c", 0.25, 0.25, 0.3181], ["Na", "2c", 0.25, 0.25, 0.9196], ["H", "2a", 0.75, 0.25, 0], ["H", "2c", 0.25, 0.25, 0.6669]], "relaxed_in": "r²SCAN", "before_relaxation": {"source": "a calculated one, made by putting other elements into a structure from the Materials Project or the Crystallography Open Database and relaxing it with the learned potential PET-OMat", "space_group": "P4/nmm", "origin_choice": 2, "cell": {"a": 4.529, "c": 8.99}, "sites": [["Cs", "2c", 0.25, 0.25, 0.3189], ["Na", "2c", 0.25, 0.25, 0.9196], ["H", "2a", 0.75, 0.25, 0], ["H", "2c", 0.25, 0.25, 0.6672]]}}, "notes_on_the_results": {"notes": ["Through its 5 H, Na shares edges with 4 Na, and corners with 4 Na (Na–H–Na 145°). That count leaves out Cs.", "The relaxed crystal is itself among the listed phases, one from Alexandria.", "No moments survive from a start with parallel spins.", "The band gap is indirect, from Z to a point near k = (0.48, 0, 0). The least direct gap lies at a point near k = (0.48, 0, 0). Here k is in the reciprocal axes of the conventional cell."]}, "run_times": {"relaxation_and_ground_state": ["The learned potential PET-MAD, first guess at the structure, which DFT may not use (8 atoms): 8 s on 4 vCPUs (AMD EPYC).", "r²SCAN single point, 2 runs (8 atoms): 7 s (75 k-points, spin-polarised) and 7 s (192 k-points) on 4 vCPUs (AMD EPYC).", "r²SCAN relaxation (8 atoms, 75 k-points, 4 steps): 5 s on 4 vCPUs (AMD EPYC).", "r²SCAN single point with band energies, 3 runs (8 atoms, 75 k-points): from 4 s (bands at 21 k-points) to 9 s (bands at 59 k-points) on 4 vCPUs (AMD EPYC), summing to 18 s.", "Together these used 3.0 vCPU-minutes."]}}